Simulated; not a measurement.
{"formula": "NaGe3P3", "space_group": "Pmc2_1", "property": "relaxed structure and ground state", "method": {"name": "PBE", "program": "VASP 6.6.1", "in_general": "The crystal is relaxed with density functional theory in VASP, a plane-wave PAW code, using PBE, a GGA functional, with spin. DFT starts from a learned potential's guess (PET-MAD or PET-OMat) where that lies near the starting structure, and from the starting structure too where the guess goes far. A few collinear magnetic orders are tried wherever a moment survives, and the relaxation keeps the starting symmetry unless such an order lowers it. All this is at 0 K, for perfectly ordered crystals, without zero-point energy, spin–orbit coupling, a Hubbard U or long-range dispersion forces. VASP gives the energies, forces and stresses, and our own optimiser moves the atoms and the cell, with the stress corrected for the finite cutoff."}, "structure": {"cell": {"a": 3.661, "b": 8.511, "c": 10.528}, "sites": [["Na", "2a", 0, 0.1307, 0], ["Ge", "2a", 0, 0.2068, 0.2853], ["Ge", "2a", 0, 0.5011, 0.8527], ["Ge", "2b", 0.5, 0.3188, 0.5865], ["P", "2a", 0, 0.2717, 0.7223], ["P", "2b", 0.5, 0.1309, 0.4234], ["P", "2b", 0.5, 0.4318, 0.9896]], "relaxed_in": "PBE", "starting_structure": "a measured one from the Crystallography Open Database", "before_relaxation": {"space_group": "Pmc2_1", "cell": {"a": 3.628, "b": 8.407, "c": 10.332}, "sites": [["Na", "2a", 0, 0.13, 0], ["Ge", "2a", 0, 0.2058, 0.277], ["Ge", "2a", 0, 0.4969, 0.8549], ["Ge", "2b", 0.5, 0.3148, 0.588], ["P", "2a", 0, 0.2654, 0.7242], ["P", "2b", 0.5, 0.1288, 0.423], ["P", "2b", 0.5, 0.4323, 0.9948]]}}, "values": {"volume_Å3_per_atom": 23.43, "density_g_per_cm3": 3.38, "formation_energy_eV_per_atom": -0.191, "band_gap_eV": 1.13, "least_direct_gap_eV": 1.44, "magnetic_order": "none"}, "measured": ["Measured at 93 K: a = 3.628 Å, b = 8.407 Å and c = 10.332 Å (Feng et al., Dalton Transactions, 2011; COD 7017702). The relaxed volume is 4.1% larger. In the measured cell, the relaxed fractional coordinates put every atom within 0.09 Å of its measured place. One Ge atom's nearest Na in the measured crystal lies at 2.93 Å, and in the relaxed one those two lie 3.07 Å apart. Either the calculation or the measurement may be at fault, since published coordinates are often much less sure than the cell."], "notes_on_the_results": {"notes": ["Relaxed NaGe₃P₃: space group Pmc2_1, 14 atoms in the primitive cell, 23.43 Å³ per atom, 3.38 g/cm³", "Neighbours: Na has 5 P (2 at 2.99, 2 at 3.15 and 1 at 3.16 Å) and 1 Ge at 3.07 Å. Ge1 has 2 P at 2.43 Å, 1 Ge at 2.59 Å and 1 Na at 3.07 Å. Ge2 has 3 P (1 at 2.39 and 2 at 2.40 Å) and 1 Ge at 2.59 Å [GeP₃, with angles of 98 and 99°]. Ge3 has 4 P (2 at 2.35 and 2 at 2.36 Å) [GeP₄ tetrahedron, angles 102 to 115°]. P1 has 3 Ge (2 at 2.36 and 1 at 2.39 Å) and 1 Na at 3.16 Å. P2 and P3 have 3 Ge at 2.35 to 2.43 Å and 2 Na at 2.99 to 3.15 Å. The shortest Na–Na distance is 3.66 Å.", "Formation energy: −0.191 eV per atom, from bcc Na (space group Im-3m), Ge (space group Fd-3m) and black P (space group Cmce; measured enthalpies usually start from red P or else from white P, which lies higher).", "Magnetism: no moments survive from a start with parallel spins.", "Band gap (PBE): 1.13 eV, indirect, from the zone-boundary point k = (0, 0.5, 0) to the zone-boundary point k = (0.5, 0, 0). The least direct gap is 1.44 eV, at a point near k = (0, 0, 0.39). Here k is in the reciprocal axes of the conventional cell."]}, "run_times": {"this_calculation": ["VASP, PBE single point, 2 runs (14 atoms): 53 s (16 k-points, spin-polarised, light settings) and 1.8 min (72 k-points) on 16 vCPUs.", "The learned potential PET-OMat, finite-difference Hessian to precondition DFT's relaxation (14 atoms): 9 s on 4 vCPUs (AMD EPYC).", "VASP, PBE relaxation (14 atoms, 16 k-points, 4 steps): 83 s on 16 vCPUs (AMD EPYC).", "VASP, PBE single point with band energies (14 atoms, 32 k-points, bands at 112 k-points): 3.3 min on 16 vCPUs (AMD EPYC).", "Together these used 2.0 vCPU-hours."]}}